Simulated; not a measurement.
{"formula": "CaLaIr2Al", "space_group": "Imm2", "property": "orbital make-up of the electronic states", "method": {"name": "r²SCAN, with Löwdin's projections of the states", "program": "our DFT code", "known_error": "In our tests on 61 crystals, our DFT code and VASP agreed within 0.05 eV on a centre and 1 point on a share nine times in ten, but another choice of orbitals often changes a share by 10 to 60% of itself, and typically moves a centre by 0.1 eV, or by 0.3 for an early metal's d and 0.7 for a metal's p."}, "notes": ["Our DFT code projects the states on free atoms' orbitals, made orthogonal by Löwdin's method, and our own script averages over energy, so counts and shares are approximate.", "A shell's centre is the mean energy of the middle 80% of its filled states, over all its element's atoms, and its marks are the means around their 10% and 90% points. Its count includes its share of the bonds, so a formally empty shell has one too.", "Energies are from the Fermi level, and states are counted down to −12 eV, or −17 for La 5d and Al 3p. A shell may have gaps between its marks, so its centre is a mean and needn't be a level. Weight in a distant band can pull a mark far out, and the centre too.", "Densities of states are of both spins, and are converged to about 5%, except beside narrow peaks and in dips. Those at the Fermi level are averaged over about 0.1 eV, so beside a steep edge they take in its tail.", "The rest of the states lies in shells that aren't named, such as most elements' outer s, or in no orbital, as between the atoms. Most metals' empty p shells aren't projected on, so their neighbours' counts and shares take in part of that weight.", "The empty d shell of Ca is projected on for the shares, and not for the counts.", "The d shells of Ca and La are wide enough to take in part of the neighbours' states, so their weight in the filled states and at the Fermi level can be too high.", "The f shell of La is empty in the free atom, so its count is mixed in from other states, and its weight in the filled states and at the Fermi level depends much on the projection.", "These states are calculated without spin–orbit coupling, which would split Ir 5d."], "values": {"filled_shells": {"La 5d": {"electrons_per_atom": 2.3, "centre_eV": -2.6, "lower_mark_eV": -5.0, "upper_mark_eV": -0.4}, "La 4f": {"electrons_per_atom": 0.2, "centre_eV": -1.9, "lower_mark_eV": -3.5, "upper_mark_eV": -0.3}, "Ir 5d": {"electrons_per_atom": 8.3, "centre_eV": -2.4, "lower_mark_eV": -3.9, "upper_mark_eV": -1.1}, "Al 3p": {"electrons_per_atom": 2.2, "centre_eV": -3.15, "lower_mark_eV": -5.8, "upper_mark_eV": -0.5}}, "states_at_the_fermi_level_per_eV_per_atom": 0.54, "mean_states_per_eV_per_atom_in_ranges_from_the_fermi_level": {"−1.5 to 0 eV": 0.63, "−0.3 to 0 eV": 0.57, "0 to 0.3 eV": 0.4, "0 to 1.5 eV": 0.62}, "shares_at_the_fermi_level_percent": {"Ir 5d": 27, "La 5d": 25, "Al 3p": 19, "Ca 3d": 6, "La 4f": 3, "the rest": 20}, "states_at_the_fermi_level_per_eV_per_atom_of_its_element": {"Ca 3d": 0.17, "La 5d": 0.66, "La 4f": 0.08, "Ir 5d": 0.36, "Al 3p": 0.51}}, "structure": {"cell": {"a": 4.039, "b": 5.865, "c": 9.021}, "sites": [["Ca", "2a", 0, 0, 0], ["La", "2a", 0, 0, 0.3937], ["Ir", "4d", 0, 0.2572, 0.7018], ["Al", "2b", 0, 0.5, 0.2008]], "relaxed_in": "r²SCAN", "starting_structure": "a calculated one from the Open Quantum Materials Database"}, "ground_state": {"method": "r²SCAN", "program": "our DFT code", "energy_above_hull_meV_per_atom": 0, "magnetic_order": "none"}, "notes_on_the_results": {"notes": ["Within 1.5 eV of the Fermi level the density of states, per eV and atom and averaged over about 0.1 eV, is highest (1.00) at +1.35 eV. Within 1.5 eV of the Fermi level it is lowest (0.24) at +0.45 eV."]}, "run_times": {"this_property": ["Our DFT code, r²SCAN single point with density of states, 2 runs (5 atoms, 11×11×11 k-mesh, 20×20×20 k-mesh for the density of states): 38 to 51 s each on 16 vCPUs (AMD EPYC).", "Of these, the runs added for the analysis of the shells (methods run: r²SCAN) used 14 vCPU-minutes.", "Of these, the runs added for the analysis of the Fermi level (methods run: r²SCAN) used 10 vCPU-minutes.", "A calculation may also rest on runs that weren't added for it."]}}